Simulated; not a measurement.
{"formula": "TaBO4", "space_group": "I4_1/amd", "property": "orbital make-up of the electronic states", "method": {"name": "r²SCAN, with Löwdin's projections of the states", "program": "our DFT code", "known_error": "In our tests on 61 crystals, our DFT code and VASP agreed within 0.05 eV on a centre and 1 point on a share nine times in ten, but another choice of orbitals often changes a share by 10 to 60% of itself, and typically moves a centre by 0.1 eV, or by 0.3 for an early metal's d and 0.7 for a metal's p."}, "notes": ["Our DFT code projects the states on free atoms' orbitals, made orthogonal by Löwdin's method, and our own script averages over energy, so counts and shares are approximate.", "A shell's centre is the mean energy of the middle 80% of its filled states, over all its element's atoms, and its marks are the means around their 10% and 90% points. Its count includes its share of the bonds, so a formally empty shell has one too.", "What a shell has below the lowest energy that is counted, as in the 2s bands of N, O and F, is left out, so its count can be short.", "Energies are from the valence-band top, and states are counted down to −12 eV. A shell may have gaps between its marks, so its centre is a mean and needn't be a level. Weight in a distant band can pull a mark far out, and the centre too.", "The shares of the highest filled and the lowest empty state are means over any states that are degenerate with them. Those within 0.3 eV can differ, since a flatter band nearby can outweigh that state.", "The rest of the states lies in shells that aren't named, such as most elements' outer s, or in no orbital, as between the atoms. Most metals' empty p shells aren't projected on, so their neighbours' counts and shares take in part of that weight.", "These states are calculated without spin–orbit coupling, which would split Ta 5d.", "The remaining notes are on the crystal's structure and ground state.", "In a wide-gap oxide of Ti, V, Nb, Ta, Mo or W, the gap in r²SCAN is typically 0 to 15% below the measured edge of absorption, by our tests."], "values": {"filled_shells": {"Ta 5d": {"electrons_per_atom": 2.3, "centre_eV": -4.4, "lower_mark_eV": -7.3, "upper_mark_eV": -1.8}, "B 2p": {"electrons_per_atom": 1.0, "centre_eV": -5.56, "lower_mark_eV": -7.1, "upper_mark_eV": -3.3}, "O 2p": {"electrons_per_atom": 4.9, "centre_eV": -3.26, "lower_mark_eV": -6.9, "upper_mark_eV": -0.8}}, "shares_within_0.3_eV_of_the_valence_band_top_percent": {"O 2p": 99, "Ta 5d": 1, "the rest": 1}, "shares_within_0.3_eV_of_the_conduction_band_bottom_percent": {"Ta 5d": 83, "O 2p": 14, "B 2p": 1, "the rest": 2}, "shares_of_the_highest_filled_state_percent": {"O 2p": 99}, "shares_of_the_lowest_empty_state_percent": {"Ta 5d": 89, "O 2p": 10, "the rest": 1}}, "structure": {"origin_choice": 2, "cell": {"a": 6.223, "c": 5.481}, "sites": [["Ta", "4a", 0, 0.75, 0.125], ["B", "4b", 0, 0.25, 0.375], ["O", "16h", 0, 0.0715, 0.1997]], "relaxed_in": "r²SCAN", "starting_structure": "a measured one from the Crystallography Open Database"}, "ground_state": {"method": "r²SCAN", "program": "our DFT code", "energy_above_hull_meV_per_atom": 0, "magnetic_order": "none"}, "run_times": {"this_property": ["Our DFT code, r²SCAN single point with density of states (12 atoms, 6×6×6 k-mesh, 14×14×14 k-mesh for the density of states): 6 s on 16 vCPUs (AMD EPYC)."]}}